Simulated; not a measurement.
{"formula": "Cr3Pd12Ag", "space_group": "P4/mmm", "property": "magnetic ground state among collinear orders", "method": {"name": "r²SCAN", "program": "dft", "known_error": "On metals of V to Ni other than oxides and halides in our tests, it told rightly whether a magnet has a net moment or is an antiferromagnet in 82 of 96, made strong magnets' net moments 14% too large on average, and gave moments to 13 of 22 that have no magnetic order. Its competing phases and elements may have used any of our builds. Put on one zero, their energies agreed within 0.13 meV per atom in nine of ten, but about one magnetic run in fifty ended in another state."}, "notes": ["The moments are spins alone, and a site's is that within a sphere whose radius is about 0.4 of its atom's shortest bond.", "A label such as Cr1 counts that element's sites, in the structure's order.", "r²SCAN puts the magnetic metals Cr, Fe and Co too low in energy beside many of their compounds, so one that has been made can seem unstable, most of all where that element is among its competing phases.", "Plain r²SCAN's moments in the antiferromagnetic metals that we tested were about right where the measured ones are large, but 1 to 2 μB too high where those are about 2 μB or less. Plain r²SCAN also gives moments, small or large, to many metals that have no magnetic order."], "caution": "Some of these results are doubtful; see the notes after them.", "structure": {"cell": {"a": 3.91, "c": 15.615}, "sites": [["Cr", "1a", 0, 0, 0], ["Cr", "2g", 0, 0, 0.2485], ["Pd", "1c", 0.5, 0.5, 0], ["Pd", "1d", 0.5, 0.5, 0.5], ["Pd", "2h", 0.5, 0.5, 0.2469], ["Pd", "4i", 0, 0.5, 0.124], ["Pd", "4i", 0, 0.5, 0.3699], ["Ag", "1b", 0, 0, 0.5]], "relaxed_in": "r²SCAN", "starting_structure": "a calculated one from the Alexandria database"}, "values": {"magnetic_order": "antiferromagnetic", "kind_of_order_is_decided_in_this_method": true, "net_moment_μB_per_formula_unit": 0.0, "site_moments_μB": {"Cr1": [3.45, -3.45], "Cr2": [3.35, -3.35]}, "list_of_orders": [{"order": "the ground state's order (spins opposed in all of the Cr1–Cr2 pairs at 3.86 Å, all of the Cr1–Cr1 pairs at 3.91 Å and all of the Cr2–Cr2 pairs at 7.86 Å)", "energy_meV_per_magnetic_atom": -137}, {"order": "spins opposed in all of the Cr1–Cr2 pairs at 3.86 Å, all of the Cr1–Cr1 pairs at 3.91 Å and none of the Cr2–Cr2 pairs at 7.86 Å", "energy_meV_per_magnetic_atom": -135}, {"order": "spins opposed in none of the Cr1–Cr2 pairs at 3.86 Å, all of the Cr1–Cr1 pairs at 3.91 Å and all of the Cr2–Cr2 pairs at 7.86 Å", "energy_meV_per_magnetic_atom": -30}, {"order": "parallel spins", "energy_meV_per_magnetic_atom": 0}]}, "ground_state": {"method": "r²SCAN", "program": "dft", "energy_above_hull_meV_per_atom": 4}, "notes_on_the_results": {"notes": ["By their coarse meshes of k-points, the list's energies can be several meV off.", "Spins are opposed in all of the Cr1–Cr2 pairs at 3.88 Å and in all of the Cr1–Cr1 pairs at 3.91 Å.", "This is the lowest state found from 13 collinear starts. The list's distances and energies, per Cr, are from rougher runs with fewer k-points, on the structure relaxed from parallel spins. With the two compared states relaxed and with the full k-points, this state lies 134 meV per Cr below parallel spins. The list leaves out further states, from −22 up."]}}